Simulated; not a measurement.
{"formula": "SrBiO3", "space_group": "P2_1/c", "property": "point defect", "of": {"defect": "Sr vacancy"}, "method": {"name": "HSE06 supercell at one k-point, with the atoms held where r²SCAN left them after a search in PBEsol, and corrected for its size", "program": "VASP 6.6.1, with our DFT code for the band gap and the permittivities, and pydefect 0.10.1 for the correction", "known_error": "This sort of defect wasn't checked systematically, but donors' levels deeper than 0.1 eV were 0.3 eV from measured ones on average, and anion vacancies' 0.5 eV."}, "notes": ["Charges from +2 to −2 were calculated, in a supercell of 80 atoms whose images lie 11.9 Å apart. There, at one mean-value k-point, away from Γ, VASP relaxed 15 defect structures with PBEsol, and then, with r²SCAN, the best at each charge that the defect held. A relaxation stops, often at its first step in the second functional, once it is predicted to gain under 4 meV more in the first or 8 meV in the second, and that gain is counted. One that runs out of steps may have up to 50 meV left. The size correction (after Kumagai and Oba) uses a static permittivity of 26 to 37 by axis.", "The remaining notes are on the crystal's structure and ground state.", "With spin–orbit coupling a gap in r²SCAN is usually too narrow, so it needn't be nearer the real one than the gap without."], "caution": "Some of these results are doubtful; see the notes after them.", "structure": {"cell": {"a": 5.947, "b": 6.128, "c": 10.363, "beta": 124.94}, "sites": [["Sr", "4e", 0.2366, 0.0502, 0.7507], ["Bi", "2a", 0, 0, 0], ["Bi", "2d", 0.5, 0, 0.5], ["O", "4e", 0.1298, 0.2154, 0.4413], ["O", "4e", 0.2345, 0.6932, 0.4476], ["O", "4e", 0.3419, 0.0417, 0.2376]], "relaxed_in": "r²SCAN", "starting_structure": "a measured one from the Crystallography Open Database"}, "values": {"host_band_gap_eV": 1.19, "stable_charges": null, "transition_levels": [{"charges": "0/-2", "above_valence_band_eV": null, "below_conduction_band_eV": null}]}, "ground_state": {"method": "r²SCAN", "program": "our DFT code", "energy_above_hull_meV_per_atom": 0, "magnetic_order": "none"}, "notes_on_the_results": {"notes": ["VASP then ran HSE06 on two of the defect's structures and on the perfect cell, with the atoms held. Those are the states that were stable in r²SCAN or might become so, and the hybrid hasn't tested any other charge. The valence-band top is the perfect cell's highest level, moved by r²SCAN's step from its k-point to the true top, and the gap of 1.2 eV is HSE06's by our DFT code. These values leave out spin–orbit coupling, which narrows the ground state's gap by 0.10 eV.", "As the Fermi level rises through the gap, the defect's charge seems to go from 0 to −2. (0/−2) isn't settled: at a charge of −1, its hole might trap itself in so polar a crystal, and no distortion that would trap it was calculated. Whatever that state's energy, the charges 0 and −2 cross 0.39 eV above the valence-band top and 0.81 eV below the conduction-band bottom. The charge of 0 may not be stable at all, since the state at a charge of −1 may lie lower. No positive state was found to be stable in the gap.", "Counting from the valence-band top, the study from r²SCAN's energies, in the same gap, has (0/−2) unsettled at 0.56 eV.", "At a charge of 0, its 7 nearest O (at first 2.50 to 3.03 Å away) move by 0.2 to 0.4 Å outwards. At a charge of −2, its 7 nearest O (at first 2.50 to 3.03 Å away) move about 0.25 Å outwards.", "The study in r²SCAN has these doubts, which the hybrid hasn't tested. Two or more of the vacancy's holes can bond the anions around it in many ways, and the search began from few of those. In our tests on cations' vacancies a wider one lowered some states by over 1 eV, and changed the stable charges of 25 of 38, mostly by adding a positive one low in the gap. So at the charges that hold that many holes the energy may be too high, and a stable charge or a level may be missing or wrong.", "The remaining notes are on the crystal's structure and ground state.", "Learned potentials relaxed some other structures of this formula and put them higher, and DFT didn't calculate them, so one may still be lower.", "At its size, the gap in r²SCAN is typically 20 to 40% too narrow, by our tests, and can be under half the real one."]}, "run_times": {"this_property": ["Our DFT code, r²SCAN single point (20 atoms, 126 k-points): 7 s on 16 vCPUs (AMD EPYC).", "Our DFT code, HSE06 single point with band energies (20 atoms, 60 k-points, bands at 6 k-points): 3.0 min on 16 vCPUs (AMD EPYC).", "Our DFT code, r²SCAN single point with band energies (20 atoms, 75 k-points, bands at 4 k-points): 14 s on 4 vCPUs (AMD EPYC).", "Our DFT code, r²SCAN DFPT Γ-point phonons, permittivity and Born charges with their ground state (20 atoms, 72 k-points, further k-points of its own for the field's response): 92 s on 16 vCPUs (AMD EPYC).", "pydefect, finite-size charge corrections, 15 runs: 2 to 3 s each on 4 vCPUs (AMD EPYC), summing to 40 s.", "Its runs, timed or not, include those on the perfect crystal, and the semilocal search for the defect's structures."]}}